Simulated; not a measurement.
{"series": "cyclo[C(CH2CH3)CH(O)CHCHCHCH]* → PhEt* + O* (PhEt is ethylbenzene, C8H10), on the clean faces of conductors", "what_changes": "the face", "about": "These values are gathered from the members' own records, and the series may have further members that aren't given here. A pair of members is compared in the methods that have both. The methods disagree on it if two put it in opposite orders, each by more than any stated margin, and it's otherwise too close to tell if one is within that margin. Signs are counted likewise. A percentage is null where the mean size is within the margin. Agreement between methods doesn't show that they're right.", "quantities": [{"quantity": "the reaction's energy, in eV", "methods_and_checks": ["Plane-wave PAW DFT. rev-vdW-DF2 made the structures and vibrations, from starts that learned potentials proposed, and r²SCAN+rVV10, optB88-vdW and RPBE are single points on those structures. optB88-vdW is close kin to rev-vdW-DF2, so their agreement shows little, and RPBE has no dispersion, so it binds large fragments too weakly. A star marks what is adsorbed. Each fragment is alone in its cell on a clean face, where a film that grows is crowded and rough. Energies are electronic, with no zero-point energy unless they say so. Against 9 binding energies of H, O and small molecules on Ru, Rh and Ir, derived from measurements, the mean absolute error was 0.33 eV (29% of the mean size) in rev-vdW-DF2, 0.49 (43%) in r²SCAN+rVV10, 0.33 (29%) in optB88-vdW and 0.29 (25%) in RPBE. In rev-vdW-DF2, all of them were too strong. RPBE's error is mostly that of NH₃ and two alkanes, which it binds too weakly or not at all. In rev-vdW-DF2, 7 differences between them of over 0.2 eV (0.61 on average) were 25% off, and 100% had the right sign. So rev-vdW-DF2 missed our pass mark (0.2 eV and 25%, with differences under 50% off and 85% right in sign). Trends between faces are barely tested. No measured case had a halogen, a precursor or a large ligand, or was on Mo or a compound."], "members": [{"member": "Ru(10-11)", "rev-vdW-DF2": -1.27, "r²SCAN+rVV10": -1.32, "optB88-vdW": -1.2, "RPBE": -1.23}, {"member": "Ru(10-15)", "rev-vdW-DF2": -1.45, "r²SCAN+rVV10": -1.53, "optB88-vdW": -1.44, "RPBE": -1.69}], "agreement": {"margin": 0.05, "all methods but RPBE": {"on_each_member's_sign": {"agree": 2, "disagree": 0}, "on_each_pair's_order": {"agree": 1, "disagree": 0}}, "all methods": {"on_each_member's_sign": {"agree": 2, "disagree": 0}, "on_each_pair's_order": {"agree": 1, "disagree": 0}}, "r²SCAN+rVV10 against rev-vdW-DF2": {"on_each_member's_sign": {"agree": 2, "disagree": 0}, "on_each_pair's_order": {"agree": 1, "disagree": 0}, "mean_difference": -0.065, "mean_absolute_difference_as_percent_of_the_mean_size": 4.8, "mean_absolute_difference_in_changes_between_members_as_percent_of_their_mean_size": 16.7}, "optB88-vdW against rev-vdW-DF2": {"on_each_member's_sign": {"agree": 2, "disagree": 0}, "on_each_pair's_order": {"agree": 1, "disagree": 0}, "mean_difference": 0.04, "mean_absolute_difference_as_percent_of_the_mean_size": 2.9, "mean_absolute_difference_in_changes_between_members_as_percent_of_their_mean_size": 33.3}, "RPBE against rev-vdW-DF2": {"on_each_member's_sign": {"agree": 2, "disagree": 0}, "on_each_pair's_order": {"agree": 1, "disagree": 0}, "mean_difference": -0.1, "mean_absolute_difference_as_percent_of_the_mean_size": 10.3, "mean_absolute_difference_in_changes_between_members_as_percent_of_their_mean_size": 155.6}}}, {"quantity": "the barrier, as the rise from the reactants to the highest of them, the top and the products, in eV", "methods_and_checks": ["Plane-wave PAW DFT. rev-vdW-DF2 made the structures and vibrations, from starts that learned potentials proposed, and r²SCAN+rVV10, optB88-vdW and RPBE are single points on those structures. optB88-vdW is close kin to rev-vdW-DF2, so their agreement shows little, and RPBE has no dispersion, so it binds large fragments too weakly. A star marks what is adsorbed. Each fragment is alone in its cell on a clean face, where a film that grows is crowded and rough. Energies are electronic, with no zero-point energy unless they say so. Against 15 barriers of small molecules on Ru, Rh, Ir and NiAl, derived from measurements (three are those of functionals that match molecular beams, one of them RPBE), the mean absolute error was 0.41 eV (46% of the mean size) in rev-vdW-DF2, 0.50 (55%) in r²SCAN+rVV10, 0.35 (39%) in optB88-vdW and 0.16 (18%) in RPBE. On average rev-vdW-DF2 put the 7 from the gas 0.56 eV (77%) too low, the 5 splittings on the surface 0.29 eV (31%) too low and the 3 recombinations 0.28 eV (22%) too high. In rev-vdW-DF2, 29 differences between them of over 0.2 eV (0.87 on average) were 58% off, and 86% had the right sign. So rev-vdW-DF2 missed our pass mark (0.2 eV and 25%, with differences under 50% off and 85% right in sign). RPBE met it. Trends between faces are barely tested. No measured case had a halogen, a precursor or a large ligand, or was on Mo or a silicide."], "members": [{"member": "Ru(10-11)", "rev-vdW-DF2": 0.45, "r²SCAN+rVV10": 0.59, "optB88-vdW": 0.38, "RPBE": 0.31}, {"member": "Ru(10-15)", "rev-vdW-DF2": 0.18, "r²SCAN+rVV10": 0.25, "optB88-vdW": 0.16, "RPBE": 0.09}], "agreement": {"margin": 0.05, "all methods but RPBE": {"on_each_member's_sign": {"agree": 2, "disagree": 0}, "on_each_pair's_order": {"agree": 1, "disagree": 0}}, "all methods": {"on_each_member's_sign": {"agree": 2, "disagree": 0}, "on_each_pair's_order": {"agree": 1, "disagree": 0}}, "r²SCAN+rVV10 against rev-vdW-DF2": {"on_each_member's_sign": {"agree": 2, "disagree": 0}, "on_each_pair's_order": {"agree": 1, "disagree": 0}, "mean_difference": 0.105, "mean_absolute_difference_as_percent_of_the_mean_size": 33.3, "mean_absolute_difference_in_changes_between_members_as_percent_of_their_mean_size": 25.9}, "optB88-vdW against rev-vdW-DF2": {"on_each_member's_sign": {"agree": 2, "disagree": 0}, "on_each_pair's_order": {"agree": 1, "disagree": 0}, "mean_difference": -0.045, "mean_absolute_difference_as_percent_of_the_mean_size": 14.3, "mean_absolute_difference_in_changes_between_members_as_percent_of_their_mean_size": 18.5}, "RPBE against rev-vdW-DF2": {"on_each_member's_sign": {"agree": 2, "disagree": 0}, "on_each_pair's_order": {"agree": 1, "disagree": 0}, "mean_difference": -0.115, "mean_absolute_difference_as_percent_of_the_mean_size": 36.5, "mean_absolute_difference_in_changes_between_members_as_percent_of_their_mean_size": 18.5}}}]}